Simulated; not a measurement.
{"property": "core-level binding energies and their shifts (XPS)", "surface": "bare Rh(111)", "species": "BuSH (butanethiol), after a reaction on the surface. It is split into C4H9S (bonded to the surface's Rh) and H (bonded to the surface's Rh). Within the adsorbate 1 S–H bond opened.", "structure_from": "r²SCAN+rVV10 in our DFT code relaxed it, after a search with a learned potential. That search was for the whole adsorbate and met this product on the way, so other products may lie lower, and the barrier to it wasn't calculated. In that functional it lies at -3.15 eV from the clean slab and the free adsorbate.", "series": ["Core levels of the products of the adsorption of H2S and the thiols, RSH, on bare Rh(111), changing the group R", "Core levels of the products of the adsorption of BuSH on the close-packed faces of bare metals, changing the metal"], "slab": "The slab was cut from the bulk crystal, with 4 atomic layers. The lowest 2 are held at the bulk's places. Here its cell has 64 Rh, 4 C, S and 10 H in all, on 0.99 nm², which makes 1.01 of the added species per nm².", "definition": "A binding energy is the energy that takes one electron out of that atom's core shell, with the other electrons relaxed and the nuclei held, as in the main line of an X-ray photoelectron spectrum (XPS). It counts from the Fermi level. For a shift from a gas, the clean face's work function is added. A shift is this line less the other, so that a positive one is a higher binding energy. Its initial-state part is the change in the depth of the shell's Kohn–Sham level without a hole, and its final-state part is the rest, which is negative where the hole is better screened. Satellites, multiplets and vibrations are left out.", "method": "Plane-wave PAW DFT in VASP 6.6.1, in r²SCAN, RPBE and PBEsol, all on that one structure, with a cutoff of 450 eV, real-space projectors, Gaussian smearing of 0.15 eV, a Γ-centred 3×3 mesh, and the Coulomb kernel cut off across the vacuum. The PAW files are Rh, C, S_GW and H. Each energy is the difference of two self-consistent total energies, with and without the hole (ΔSCF). The hole is spherical and has no spin, and the rest of the core is frozen. The runs have no spin. The electron goes to the Fermi level. Our own classical correction, for a charge and its mirror image with the calculated dipole, takes out the repulsion of the hole's periodic images. Charges are Bader's, from critic2, and count the hole's own. They're only a rough guide to a shift, since a hole makes its atom's basin swell, and the border between two atoms of one element moves easily. So a species' gain of Bader electrons overstates what the hole draws from the slab, most of all where its atom is bonded to the surface. A bond here is a distance within about 0.4 Å of the sum of two covalent radii.", "scale": "The calculation gives only differences, so each functional is made to match one measured line of each element, which no shift depends on: S 2p3/2 at 170.2 eV in H2S gas (as given by Jolly, 1980); C 1s at 290.84 eV in CH4 gas (as given by Wang and Chong, 2025); Rh 3d5/2 at 307.2 eV from the Fermi level in rhodium (as given by the X-Ray Data Booklet).", "known_errors": "Our lab check was on faces of metals, clean and with atoms or small molecules. r²SCAN missed 19 measured shifts of the substrate's own top atoms by 0.07 eV on average, or 20% of their mean size (RPBE by 0.06 eV and PBEsol by 0.06 eV), and by 0.1 at most, and had the right sign in 15 of the 15 of 0.2 eV or more. It missed 34 binding energies by 0.20 eV on average, or 0.05% (RPBE by 0.26 eV and PBEsol by 0.27 eV), and by 0.7 at most. In a change of those from one species or surface to another it missed by 0.29 eV, or 23% of the changes' mean size. That met our own marks. It had no case like this one, with such a species on this sort of substrate, so these values' errors may be larger. On the molecules by which we chose the PAW files, r²SCAN's shifts differed on average from those of all-electron PySCF, whose whole core relaxes, by 0.29 eV for S (6%; 6 molecules; 0.05 eV in the final-state part alone) and 0.05 eV for C (1%; 10 molecules; 0.03 eV in the final-state part alone). No all-electron calculation has tested the frozen core of Rh. In tests on Al, Cu or Ru, a line moved by 0.02 eV on average and 0.07 at most with the holes twice as far apart, at the same coverage (6 holes, in PBEsol); by 0.01 eV on average and 0.02 at most with a finer k-mesh (6 holes, in PBEsol); by 0.04 eV on average and 0.14 at most with a cutoff of 600 eV and exact projectors (6 holes, in r²SCAN). At the top of a tall species the holes' distance moved one by 0.11 eV. No thicker slab of a metal was tested. No shift of a surface species from a free molecule was checked against measurements, and such a one also has the error of the face's vacuum level. The lines are for this coverage, and include the field of the species in the other cells. In three PBEsol tests outside metals, a quarter of the coverage moved a line by 0.14 to 0.37 eV, or 14 to 27% of the species' change to the vacuum level. A line also depends on its structure: bonds 0.02 Å shorter moved one molecule's Hf 4f by 0.22 eV.", "substrate": {"about": "Its own lines are of a hole in a supercell of 64 atoms of the bulk crystal, at the slab's calculated lattice. The scales' crystals have lattices of their own, so even a pure metal's line can differ a little from the one that sets its scale.", "binding_energy_eV": {"Rh 3d5/2": {"r²SCAN": 307.22, "RPBE": 307.22, "PBEsol": 307.22}}, "clean_face's_work_function_eV": {"r²SCAN": 5.14, "RPBE": 4.97, "PBEsol": 5.29}, "work_function_with_the_species_in_r²SCAN_eV": 4.09}, "lines": [{"line": "S 2p3/2", "atom": "S1", "which_is": "S in C4H9S, bonded to C, and to 3 Rh of the surface", "atoms_like_it_with_itself": 1, "bond_lengths_ang": {"C": [1.85], "surface Rh": [2.22, 2.23, 2.24]}, "height_over_the_clean_face's_outermost_heavy_atom_ang": 1.6, "binding_energy_eV": {"r²SCAN": 162.83, "RPBE": 162.88, "PBEsol": 162.96}, "shifts": [{"from": "free BuSH's S bonded to H and C", "eV": {"r²SCAN": -1.08, "RPBE": -1.17, "PBEsol": -0.84}, "initial-state_part_in_r²SCAN_eV": 2.79, "final-state_part_in_r²SCAN_eV": -3.87}], "in_r²SCAN": {"bader_charge_without_and_with_the_hole_e": [-0.17, -0.28], "species'_gain_of_bader_electrons_with_the_hole": 0.98, "correction_for_the_hole's_images_already_included_eV": 0.0}}, {"line": "C 1s", "atom": "C2", "which_is": "C in C4H9S, bonded to 2 H, C and S", "atoms_like_it_with_itself": 1, "bond_lengths_ang": {"H": [1.09, 1.09], "C": [1.52], "S": [1.85]}, "height_over_the_clean_face's_outermost_heavy_atom_ang": 3.4, "binding_energy_eV": {"r²SCAN": 284.81, "RPBE": 284.81, "PBEsol": 284.84}, "shifts": [{"from": "free BuSH's C bonded to 2 H, C and S", "eV": {"r²SCAN": -1.34, "RPBE": -1.43, "PBEsol": -1.21}, "initial-state_part_in_r²SCAN_eV": 1.45, "final-state_part_in_r²SCAN_eV": -2.79}], "in_r²SCAN": {"bader_charge_without_and_with_the_hole_e": [-0.1, -1.06], "species'_gain_of_bader_electrons_with_the_hole": 0.71, "correction_for_the_hole's_images_already_included_eV": -0.06}}, {"line": "C 1s", "atom": "C3", "which_is": "C in C4H9S, bonded to 2 H and 2 C", "atoms_like_it_with_itself": 2, "bond_lengths_ang": {"H": [1.1, 1.11], "C": [1.52, 1.52]}, "height_over_the_clean_face's_outermost_heavy_atom_ang": 3.3, "binding_energy_eV": {"r²SCAN": 284.4, "RPBE": 284.42, "PBEsol": 284.33}, "shifts": [{"from": "free BuSH's C bonded to 2 H and 2 C (the mean of 2 such atoms, at 290.67 eV in r²SCAN)", "eV": {"r²SCAN": -1.13, "RPBE": -1.24, "PBEsol": -1.11}, "initial-state_part_in_r²SCAN_eV": 0.96, "final-state_part_in_r²SCAN_eV": -2.09}], "in_r²SCAN": {"bader_charge_without_and_with_the_hole_e": [0.03, -1.08], "species'_gain_of_bader_electrons_with_the_hole": 0.43, "range_of_the_like_atoms'_initial-state_shifts_from_this_one_eV": [0.0, 0.31], "correction_for_the_hole's_images_already_included_eV": -0.11}}, {"line": "C 1s", "atom": "C4", "which_is": "C in C4H9S, bonded to 3 H and C", "atoms_like_it_with_itself": 1, "bond_lengths_ang": {"H": [1.09, 1.09, 1.09], "C": [1.52]}, "height_over_the_clean_face's_outermost_heavy_atom_ang": 3.6, "binding_energy_eV": {"r²SCAN": 284.46, "RPBE": 284.49, "PBEsol": 284.34}, "shifts": [{"from": "free BuSH's C bonded to 3 H and C", "eV": {"r²SCAN": -1.04, "RPBE": -1.14, "PBEsol": -1.04}, "initial-state_part_in_r²SCAN_eV": 0.76, "final-state_part_in_r²SCAN_eV": -1.8}], "in_r²SCAN": {"bader_charge_without_and_with_the_hole_e": [0.02, -1.12], "species'_gain_of_bader_electrons_with_the_hole": 0.37, "correction_for_the_hole's_images_already_included_eV": -0.15}}, {"line": "Rh 3d5/2", "atom": "Rh5", "which_is": "surface Rh bonded to H and 9 Rh, and to S of the species", "atoms_like_it_with_itself": 1, "bond_lengths_ang": {"H": [1.82], "Rh": "2.70 to 2.77", "species S": [2.23]}, "height_over_the_clean_face's_outermost_heavy_atom_ang": 0.1, "binding_energy_eV": {"r²SCAN": 307.13, "RPBE": 307.11, "PBEsol": 307.09}, "shifts": [{"from": "the substrate's own line", "eV": {"r²SCAN": -0.09, "RPBE": -0.11, "PBEsol": -0.13}, "initial-state_part_in_r²SCAN_eV": -0.29, "final-state_part_in_r²SCAN_eV": 0.2}], "in_r²SCAN": {"bader_charge_without_and_with_the_hole_e": [0.06, -0.06], "correction_for_the_hole's_images_already_included_eV": 0.0}}, {"line": "Rh 3d5/2", "atom": "Rh6", "which_is": "surface Rh bonded to H and 9 Rh", "atoms_like_it_with_itself": 2, "bond_lengths_ang": {"H": [1.84], "Rh": "2.62 to 2.75"}, "height_over_the_clean_face's_outermost_heavy_atom_ang": 0.0, "binding_energy_eV": {"r²SCAN": 306.8, "RPBE": 306.8, "PBEsol": 306.79}, "shifts": [{"from": "the substrate's own line", "eV": {"r²SCAN": -0.42, "RPBE": -0.42, "PBEsol": -0.43}, "initial-state_part_in_r²SCAN_eV": -0.48, "final-state_part_in_r²SCAN_eV": 0.06}], "in_r²SCAN": {"bader_charge_without_and_with_the_hole_e": [-0.01, -0.13], "correction_for_the_hole's_images_already_included_eV": 0.0}}, {"line": "Rh 3d5/2", "atom": "Rh7", "which_is": "surface Rh bonded to 9 Rh, and to S of the species", "atoms_like_it_with_itself": 2, "bond_lengths_ang": {"Rh": "2.64 to 2.80", "species S": [2.24]}, "height_over_the_clean_face's_outermost_heavy_atom_ang": 0.1, "binding_energy_eV": {"r²SCAN": 307.03, "RPBE": 307.02, "PBEsol": 307.01}, "shifts": [{"from": "the substrate's own line", "eV": {"r²SCAN": -0.19, "RPBE": -0.2, "PBEsol": -0.21}, "initial-state_part_in_r²SCAN_eV": -0.32, "final-state_part_in_r²SCAN_eV": 0.13}], "in_r²SCAN": {"bader_charge_without_and_with_the_hole_e": [0.01, -0.1], "correction_for_the_hole's_images_already_included_eV": 0.0}}], "agreement_of_the_functionals": {"shifts_whose_sign_they_agree_on": 6, "shifts_whose_sign_they_disagree_on": 0, "other_shifts_within_0.1_eV_of_zero_in_one_or_more": 1, "their_mean_span": "0.12 eV, or 16% of the shifts' mean size"}, "clean_face's_top_atoms'_binding_energies_in_r²SCAN_eV": ["Rh bonded to 9 Rh, 0.0 Å deep: 306.79", "Rh bonded to 12 Rh, 2.2 Å deep: 307.41"], "structure": {"about": "In Å, with z along the outward normal. The atoms with lines are numbered, and the rest of the species and the slab's nearest atoms follow.", "cell_ang": [[10.714, 0.0, 0.0], [-5.357, 9.279, 0.0], [0.0, 0.0, 22.0]], "atoms": ["S1 0.00 0.00 0.00", "C2 -0.19 -0.33 1.81", "C3 -0.18 -2.90 1.70", "C4 -0.99 -4.15 1.95", "Rh5 -1.42 -0.78 -1.53", "Rh6 2.61 6.15 -1.61", "Rh7 -0.06 1.62 -1.55", "C -0.93 -1.63 2.08", "H -1.25 -4.26 3.00", "H -1.93 -4.13 1.37", "H -0.45 -5.05 1.63", "H 0.09 -2.85 0.62", "H 0.78 -2.94 2.23", "H -1.90 -1.60 1.56", "H -1.15 -1.65 3.15", "H 0.83 -0.33 2.20", "H -0.72 0.54 2.19", "H -2.79 -1.57 -0.63", "Rh 1.34 -0.81 -1.57", "Rh 5.31 6.14 -1.64", "Rh 1.28 3.88 -1.64", "Rh -1.41 3.89 -1.64", "Rh 2.62 4.64 -3.80", "Rh 3.96 3.86 -1.65", "Rh 1.29 6.96 -3.79", "Rh 3.96 6.97 -3.77", "Rh -1.38 2.30 -3.77", "Rh 1.27 2.31 -3.77", "Rh -0.07 6.18 -1.64", "Rh -4.12 -0.76 -1.61", "Rh -2.73 -0.01 -3.78", "Rh -2.78 1.59 -1.64", "Rh 2.66 1.56 -1.64", "Rh -0.06 -0.01 -3.80", "Rh -2.72 6.17 -1.64"]}, "run_times": ["the ground state of a slab in VASP, in PBEsol and then RPBE and then r²SCAN (79 atoms): 1,756 s on 16 vCPUs (AMD EPYC).", "a core hole of a slab in VASP, in PBEsol and then RPBE and then r²SCAN, 7 runs (79 atoms): 1,542 to 3,789 s each on 16 vCPUs (AMD EPYC, Intel Xeon)."]}